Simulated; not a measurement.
{"formula": "Ca2Ir4Ge3As", "space_group": "P-4m2", "property": "Bader charges", "method": {"name": "r²SCAN, with Bader's analysis of the density", "program": "our DFT code", "known_error": "In our tests on over 100 crystals, our DFT code's and VASP's mean charges of an element differed by 0.01 e in the median, and by about 0.3 e at most, in perchlorates, where our DFT code's match a calculation with all the electrons."}, "notes": ["Sites are numbered by element in the order of the structure's list, and are given only where an element's atoms differ by 0.05 e or more.", "A Bader charge is not an oxidation state: in a salt it's usually smaller, and in an alloy it also counts how the atoms share the space.", "Our own script averages the atoms' charges, and gives any maximum of the density on a bond between two like atoms of a non-metal or metalloid to those atoms.", "Electrons between the atoms, as in an electride, count as an atom's unless the density has a maximum there.", "The values leave out spin–orbit coupling."], "structure": {"cell": {"a": 4.253, "c": 9.962}, "sites": [["Ca", "2g", 0, 0.5, 0.2512], ["Ir", "1a", 0, 0, 0], ["Ir", "1b", 0.5, 0.5, 0], ["Ir", "2g", 0, 0.5, 0.6241], ["Ge", "1c", 0.5, 0.5, 0.5], ["Ge", "2g", 0, 0.5, 0.8704], ["As", "1d", 0, 0, 0.5]], "relaxed_in": "r²SCAN", "starting_structure": "a calculated one from the Alexandria database"}, "values": {"mean_charges_e": {"Ca": 1.45, "Ir": -0.99, "Ge": 0.36, "As": 0.01}, "charges_of_unlike_sites_e": {"Ir1": -0.86, "Ir2": -0.87, "Ir3": -1.13, "Ge1": 0.42, "Ge2": 0.33}, "mean_basin_volumes_Å3": {"Ca": 13.1, "Ir": 22.9, "Ge": 15.2, "As": 16.8}}, "ground_state": {"method": "r²SCAN", "program": "our DFT code", "energy_above_hull_meV_per_atom": 49, "magnetic_order": "none"}, "run_times": {"this_property": ["Our DFT code, r²SCAN single point with Bader charges (10 atoms, 486 k-points): 39 s on 4 vCPUs (AMD EPYC)."]}}